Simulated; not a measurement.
{"formula": "EuSi2O2N2", "space_group": "P1", "property": "Bader charges", "method": {"name": "r²SCAN, with Bader's analysis of the density", "program": "our DFT code", "known_error": "In our tests on over 100 crystals, our DFT code's and VASP's mean charges of an element differed by 0.01 e in the median, and by about 0.3 e at most, in perchlorates, where our DFT code's match a calculation with all the electrons."}, "notes": ["A Bader charge is not an oxidation state: in a salt it's usually smaller, and in an alloy it also counts how the atoms share the space.", "Our own script averages the atoms' charges, and gives any maximum of the density on a bond between two like atoms of a non-metal or metalloid to those atoms.", "The remaining notes are on the crystal's structure and ground state.", "r²SCAN can make the volume of a compound of divalent Eu 5% too small.", "r²SCAN puts europium's filled 4f states too high, so the real gap may be much wider than r²SCAN's.", "r²SCAN can choose the wrong magnetic order, or give one to a crystal that really has none."], "caution": "The crystal's structure or ground state is in some doubt; see the notes after the results.", "structure": {"cell": {"a": 7.087, "b": 7.249, "c": 7.259, "alpha": 88.76, "beta": 84.85, "gamma": 75.92}, "sites": [["Eu", "1a", 0, 0, 0], ["Eu", "1a", 0.0115, 0.0106, 0.5097], ["Eu", "1a", 0.4768, 0.1058, 0.2522], ["Eu", "1a", 0.49, 0.1154, 0.7603], ["Si", "1a", 0.1273, 0.4497, 0.9375], ["Si", "1a", 0.2167, 0.4541, 0.5251], ["Si", "1a", 0.3214, 0.6655, 0.1835], ["Si", "1a", 0.4088, 0.666, 0.7739], ["Si", "1a", 0.6247, 0.4597, 0.4364], ["Si", "1a", 0.7077, 0.4563, 0.0243], ["Si", "1a", 0.8278, 0.6564, 0.69], ["Si", "1a", 0.9117, 0.6594, 0.2754], ["O", "1a", 0.2124, 0.235, 0.0065], ["O", "1a", 0.2283, 0.2297, 0.514], ["O", "1a", 0.259, 0.8849, 0.2486], ["O", "1a", 0.2751, 0.8788, 0.7557], ["O", "1a", 0.6789, 0.2399, 0.5007], ["O", "1a", 0.6783, 0.2424, 0.0104], ["O", "1a", 0.8094, 0.8721, 0.758], ["O", "1a", 0.8081, 0.8835, 0.2683], ["N", "1a", 0.1119, 0.6164, 0.11], ["N", "1a", 0.2774, 0.4962, 0.7453], ["N", "1a", 0.3916, 0.5057, 0.3611], ["N", "1a", 0.493, 0.6256, 0.9934], ["N", "1a", 0.6143, 0.6196, 0.6159], ["N", "1a", 0.7703, 0.5031, 0.2432], ["N", "1a", 0.8944, 0.4907, 0.8647], ["N", "1a", 0.9963, 0.6099, 0.4949]], "relaxed_in": "r²SCAN", "starting_structure": "a calculated one from the Materials Project"}, "values": {"mean_charges_e": {"Eu": 1.61, "Si": 3.23, "O": -1.62, "N": -2.42}, "mean_basin_volumes_Å3": {"Eu": 19.3, "Si": 3.0, "O": 16.2, "N": 16.2}}, "ground_state": {"method": "r²SCAN", "program": "our DFT code", "energy_above_hull_meV_per_atom": 0, "magnetic_order": "ferromagnetic", "kind_of_order_is_decided_in_this_method": false}, "notes_on_the_results": {"notes": ["The remaining notes are on the crystal's structure and ground state.", "The magnetic order is undecided, since the lowest states are too close to rank with confidence.", "The gap depends on the order: in r²SCAN and on the same k-points, another state, with opposed spins and no net moment, has a gap that is 0.13 eV wider."]}, "run_times": {"this_property": ["Our DFT code, r²SCAN single point with Bader charges (28 atoms, 140 k-points, spin-polarised): 2.7 min on 16 vCPUs (AMD EPYC)."]}}